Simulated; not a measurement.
{"formula": "LaVO4", "space_group": "P2_1/c", "property": "the gap in a hybrid whose share of exact exchange follows the crystal's screening", "method": {"name": "a dielectric-dependent hybrid, starting from the crystal as relaxed in r²SCAN", "program": "dft", "run_in": "DD-r²SCANH with spin–orbit coupling", "in_general": "DD-r²SCANH is r²SCAN with a share 1/ε∞ of exact exchange at every range. Elements beyond Ni bring spin–orbit coupling, except beside some lanthanides. Zero-point motion, narrowing wide gaps by up to 1 eV, is omitted. Allowing for both, over 39 solids (Riemelmoser et al., 2026, Nat. Commun. 17, 8323) its mean error was 0.1 eV for gaps under 4.5 eV and 0.4 above. HSE06 rivals it only below 2 eV. The DFT code gives the permittivity and the levels, and our own scripts find the band edges among them.", "caveats": ["This hybrid has no fitted number, but its authors chose r²SCAN as its base by agreement with measured band gaps, and this crystal may have been among those compared."]}, "notes": ["The DFT code calculated the crystal as relaxed in r²SCAN, with no atom moved, in the dielectric-dependent hybrid DD-r²SCANH, which here is r²SCAN with 23.8% exact exchange at every range."], "values": {"band_gap_by_DD-r²SCANH_in_eV": 6.1, "excess_of_the_least_direct_gap_over_the_band_gap_by_DD-r²SCANH_in_eV": 0.1, "electronic_permittivity_by_r²SCAN": 4.2}, "structure": {"cell": {"a": 6.724, "b": 7.29, "c": 8.4, "beta": 125.73}, "sites": [["La", "4e", 0.1756, 0.1564, 0.2781], ["V", "4e", 0.3138, 0.6649, 0.1988], ["O", "4e", 0.1116, 0.6562, 0.6141], ["O", "4e", 0.1814, 0.0016, 0.7541], ["O", "4e", 0.3424, 0.6054, 0.0181], ["O", "4e", 0.391, 0.2202, 0.1183]], "relaxed_in": "r²SCAN", "starting_structure": "a measured one from the Crystallography Open Database"}, "notes_on_the_results": {"notes": ["That share is the inverse of the electronic permittivity, which by perturbation theory in r²SCAN is 4.20, the mean of the principal values 3.99, 4.04 and 4.56.", "Band gap in DD-r²SCANH, with spin–orbit coupling: 6.10 eV, indirect, from the zone-boundary point k = (0.5, 0, 0) to a point near k = (0.42, 0.38, 0.04). The least direct gap is 6.20 eV, at a point near k = (0.33, 0.11, 0.2). Without the coupling the band gap is the same. The change that the coupling makes was found on a coarser k-mesh. Here k is in the reciprocal axes of the conventional cell."]}, "run_times": {"this_calculation": ["r²SCAN DFPT permittivity and Born charges with their ground state (24 atoms, 36 k-points, 36-point k-mesh for the density and further k-points of its own for the field's response): 12 s on 16 vCPUs (AMD EPYC).", "r²SCAN-based global hybrid single point with band energies, 2 runs (24 atoms, bands at 8 k-points): 90 s (12 k-points) and 5.8 min (20 k-points) on 16 vCPUs (AMD EPYC).", "r²SCAN+SOC single point with band energies (24 atoms, 3×3×3 k-mesh, with a search for the band edges over many further k-points): 14 s on 16 vCPUs (AMD EPYC).", "r²SCAN-based global hybrid+SOC single point with band energies (24 atoms, 12 k-points, bands at 4 k-points): 6.2 min on 32 vCPUs (AMD EPYC).", "Together these used 5.4 vCPU-hours."]}}